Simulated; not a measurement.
{"property": "capture of carriers at a defect's level", "host": "β-Ga₂O₃", "formula": "Ga2O3", "space_group": "C2/m", "defect": "Hf on a site of Ga next to an interstitial O", "symbol": "Hf_Ga–O_i", "level": "(0/-1)", "lies_on": "site 2 of Ga's 2 kinds (6 O at a mean 2.00 Å in the crystal)", "series": ["Capture at the levels of Hf_Ga–O_i in β-Ga₂O₃", "Capture at the (0/-1) level of Hf_Ga in β-Ga₂O₃, alone and with a neighbouring defect", "Capture at the (0/-1) level of O_i in β-Ga₂O₃, alone and with a neighbouring defect"], "method": "Every value is calculated by DFT, and not measured, in our plane-wave PAW DFT code. Each is under its method's name: the screened hybrid HSE06; DD-r²SCAN, which is r²SCAN with a share of 1/ε∞ = 0.265 of unscreened exact exchange; the middle-range hybrid HISS; or plain r²SCAN, whose gap is too narrow. The cell has 170 sites, on r²SCAN's lattice, with one mean-value k-point and smooth cutoffs centred on 510 eV (HSE06 and HISS) and 540 eV (DD-r²SCAN and r²SCAN). Each charge's start came from a search of many sites, shapes and spins in r²SCAN and HSE06, on an earlier build. HSE06 relaxed those starts. To find two states that a downhill path joins, one charge's structure is then given the other charge and relaxed. Each method relaxed both states at those spins, and followed each along the line through the minima, with closed shells kept unpolarised. Lower electronic states were searched for at both minima's structures, and not at the other points. The points take a looser SCF tolerance than the default, which moved a test's energy by under 0.2 meV. Where the carrier leaves its orbital on the defect, the difference of the two curves is extended as a straight line. Levels have Kumagai and Oba's correction (Phys. Rev. B 89, 195205), and count from that method's own band edges. The ions beyond the cell are added, as a second vibration that a point charge displaces, to the relaxation energies, Huang–Rhys factors, light, barriers and cross-sections. Cross-sections follow Alkauskas, Yan and Van de Walle (Phys. Rev. B 90, 075202), on each method's anharmonic curves. All take HSE06's electron–phonon coupling with the bands within 26 meV of the edge, uncorrected for the cell's charge, and a point charge's Sommerfeld factor at HSE06's harmonic mean mass. That analysis is by our own code. There is no spin–orbit coupling, dispersion term, vibrational entropy or narrowing of the gap by vibrations.", "lab_check": {"result": "This kind missed most of the marks that were set before it was compared with measurements. Only its levels passed. The figures are HSE06's, mostly for Si, Ge and GaN, and no gate oxide or silicon nitride was checked.", "levels": "Passed in HSE06 and DD-r²SCAN, and missed in the other two. 55 of 57 were found, and missed by 0.13 eV on average (10% of the gap), and by up to 0.67. DD-r²SCAN's missed by 0.13, HISS's by 0.18 and r²SCAN's by 0.28. Differences within a host missed by 0.14 eV, which is 90% of their mean size, though those over 0.2 eV had the right sign in 93% of pairs. The only three in oxides (Ga₂O₃ and ZnO) were all about 0.4 eV too shallow (34 to 71% of their depth). HSE06's gaps of GaN and AlN are 8% too narrow, and the other hybrids' 5 to 16% too wide. Oxides' gaps may be further off.", "relaxation_energies": "Missed. 20 were too large by 0.17 eV on average (53% of the measured mean), as an offset and not a factor, and the other hybrids' were larger still. In GaN about 0.07 eV of that comes from how the measured ones are defined. Changes within a host were good to 28%, and those over 0.1 eV had the right sign in 96% of pairs. Ten phonon energies were 37% too low, largely as they leave out the ions beyond the cell.", "light": "Missed. All 16 energies were too low, by 0.45 eV on average (17%; DD-r²SCAN's missed by 12% and HISS's by 11%) and by up to 1.3 in ZnO, though changes over 0.2 eV within a host all had the right sign. Ten widths in GaN were within 11% on average, but their order was unreliable.", "cross_sections": "Missed badly. 30 of 44 got a value. The 16 that release under three times their relaxation energy were off by a median factor of 10, and by up to 10⁵. The other 14 were off by a median factor of about 6,000, and by up to 10¹⁰ or more, nearly all too low, as were all 7 at attractive centres.", "barriers": "Missed. The cross-sections' own had a value for only 11, which missed by 0.02 eV on average, or as much as their size. Of the 16 classical barriers on the curves, 8 were under 0.1 eV, and the rest were 0.12 to 2.3 eV. So a high barrier or a small cross-section here doesn't show that the real capture is slow."}, "known_error": "A random sample, of 69 levels of 25 defects, was repeated in HSE06 in a cell about twice as large, at one k-point. In gaps over 2 eV the levels moved by 0.3% of the gap on average, the relaxation energies by 1.5% of their mean and the barriers by 5% of theirs. In narrower gaps those were 1.3%, 7% and 27%, the last mostly in a few cases. Cross-sections typically moved under twofold, but at worst by over 10⁵ (in Ge). By the later, fuller set of those repeats, about one in nine distances between the minima, and one in seven Huang–Rhys factors, moved by 10% or more. Searching 26 crossings in all coordinates changed their barriers by about 20% of their mean, and lowered 5 by over 0.1 eV. In a small cell, VASP's HSE06 repeated 172 sums of the two relaxation energies to 0.3% of their mean in the wider gaps, and to 0.5% in the narrower. In one more it ended in another electronic state, and was 55% higher. A barrier that rests on an extended curve is rough. Searching 61 defects again, with three times the random moves, found a lower state at 7 of their 183 stable charges (4%).", "definitions": "Q is the mass-weighted distance along the straight line from the higher charge's minimum (x = 0) to the lower's (x = 1). A charge's relaxation energy is its energy at the other's structure above its own minimum. Its phonon energy is from the cell's curvature along Q about that minimum, and its Huang–Rhys factor counts the phonons in its relaxation. A barrier on the curves is the least classical energy at which the two states meet, with the carrier at its band's edge. Tunnelling or a crossing off the line can make a real activation energy far lower, and a repulsive centre's field adds to it. Marcus's is (released − λ)²/4λ, for the mean relaxation energy λ, where the two are within twofold. A capture is inverted if it releases more than the final charge's relaxation energy. Light's energies are vertical ones, between the level and that band's edge. They're given where they lie in the gap and both charges keep the carrier on the defect, and don't show that it glows. A width is at half height, for a Gaussian. It takes one vibration along the line for all those in the cell, and so is narrower than they would give wherever soft and stiff ones both take part. A cross-section is for direct capture by many phonons alone, into one final structure, and is the coefficient over √(3kT/m), with the density-of-states mass. It leaves out capture through excited or hydrogen-like states, other vibrations, Auger capture and light, so a real one can be far larger. The carrier is taken to be in its band, though many oxides trap holes by themselves. A host's atom between the sites, with an empty site beside it, has sometimes just swung aside by about 1 Å, with its bonds whole. A small v is a vacancy.", "notes_with_values_in_HSE06_unless_they_name_another_method": ["In this host HSE06 traps a hole with no defect, about 0.24 eV from its band's edge. So a defect binds one only by as much as its level is deeper than that.", "Some of these results are doubtful; see the notes after them."], "band_gap_eV": {"HSE06": 4.21, "DD-r²SCAN": 5.54, "HISS": 5.39, "r²SCAN": 3.02}, "level_above_valence_band_eV": {"HSE06": 2.2, "DD-r²SCAN": 2.9, "HISS": 2.73, "r²SCAN": 1.44}, "distance_between_the_minima_u½Å": {"HSE06": 2.39, "DD-r²SCAN": 2.34, "HISS": 2.32, "r²SCAN": 2.37}, "longest_move_of_an_atom_Å": {"HSE06": 0.28, "DD-r²SCAN": 0.26, "HISS": 0.25, "r²SCAN": 0.28}, "part_of_each_relaxation_energy_from_ions_beyond_the_cell_eV": 0.3, "states": [{"charge": 0, "net_spin_μB": 1, "structure_in_HSE06": "One Hf lies on a 6-fold site of Ga, with 7 O at 2.03 to 2.27 Å. One O lies between the sites, with 2 Ga at 1.99 to 2.00 Å, 4 O at 2.01 to 2.44 Å and 1 Hf at 2.18 Å. Those two atoms are 2.18 Å apart.", "relaxation_energy_eV": {"HSE06": 1.46, "DD-r²SCAN": 1.55, "HISS": 1.61, "r²SCAN": 1.17}, "phonon_energy_meV": {"HSE06": 47, "DD-r²SCAN": 48, "HISS": 49, "r²SCAN": 43}, "Huang_Rhys_factor": {"HSE06": 29.0, "DD-r²SCAN": 30.0, "HISS": 30.0, "r²SCAN": 24.0}}, {"charge": -1, "net_spin_μB": 0, "structure_in_HSE06": "One Hf lies on a 6-fold site of Ga, with 7 O at 2.03 to 2.32 Å. One O lies between the sites, with 2 Ga at 1.90 Å, 1 Hf at 2.03 Å and 4 O at 2.28 to 2.46 Å. Those two atoms are 2.03 Å apart.", "relaxation_energy_eV": {"HSE06": 1.79, "DD-r²SCAN": 1.88, "HISS": 1.95, "r²SCAN": 1.59}, "phonon_energy_meV": {"HSE06": 44, "DD-r²SCAN": 47, "HISS": 48, "r²SCAN": 42}, "Huang_Rhys_factor": {"HSE06": 37.0, "DD-r²SCAN": 37.0, "HISS": 38.0, "r²SCAN": 35.0}}], "electron_capture": {"reaction": "Hf_Ga–O_i(0) + e⁻ → Hf_Ga–O_i(-1)", "centre": "neutral", "energy_released_eV": {"HSE06": 2.01, "DD-r²SCAN": 2.64, "HISS": 2.66, "r²SCAN": 1.58}, "barrier_on_the_curves_eV": {"HSE06": 0.01, "DD-r²SCAN": 0.07, "HISS": 0.05, "r²SCAN": 0.0}, "Marcus's_barrier_eV": {"HSE06": 0.02, "DD-r²SCAN": 0.13, "HISS": 0.11, "r²SCAN": 0.01}, "emitted_light_eV": {"HSE06": 0.22, "DD-r²SCAN": 0.77, "HISS": 0.71}, "absorbed_light_that_frees_the_carrier_eV": {"HSE06": 3.47, "DD-r²SCAN": 4.2, "HISS": 4.27, "r²SCAN": 2.75}, "doubts_on_the_cross_section": "The coupling along the line is very weak, as it is where symmetry forbids it, so other vibrations, or a band just past the edge, may carry the capture.", "direct_multiphonon_cross_section_at_300_K_cm²": {"HSE06": 5.4e-17, "DD-r²SCAN": 1.1e-17, "HISS": 1.4e-17, "r²SCAN": 6.4e-17}, "its_range_among_the_hybrids_in_decades": 0.7, "in_HSE06": {"coupling_eV_per_u½Å": 0.0036, "coupling_taken_at": "Hf_Ga–O_i(-1)", "Sommerfeld_factor_at_300_K": 1.0, "coefficient_at_300_K_cm³_per_s": 1.2e-09, "cross_section_cm²": {"150 K": 8.1e-17, "450 K": 4.1e-17}, "its_activation_energy_near_300_K_eV": -0.02}}, "hole_capture": {"reaction": "Hf_Ga–O_i(-1) + h⁺ → Hf_Ga–O_i(0)", "centre": "attractive", "energy_released_eV": {"HSE06": 2.2, "DD-r²SCAN": 2.9, "HISS": 2.73, "r²SCAN": 1.44}, "barrier_rests_on_an_extended_curve_in": "HSE06, DD-r²SCAN, HISS and r²SCAN", "barrier_on_the_curves_eV": {"r²SCAN": 0.01}, "Marcus's_barrier_eV": {"HSE06": 0.05, "DD-r²SCAN": 0.2, "HISS": 0.13, "r²SCAN": 0.0}, "emitted_light_eV": {"HSE06": 0.74, "DD-r²SCAN": 1.35, "HISS": 1.12, "r²SCAN": 0.27}, "its_width_at_0_K_eV": {"HSE06": 0.57, "DD-r²SCAN": 0.61, "HISS": 0.62}, "absorbed_light_that_frees_the_carrier_eV": {"HSE06": 3.99, "DD-r²SCAN": 4.78, "HISS": 4.68}, "doubts_on_the_cross_section": "An attractive centre often captures much faster through its hydrogen-like states.", "direct_multiphonon_cross_section_at_300_K_cm²": {"HSE06": 1.9e-16, "DD-r²SCAN": 8.9e-19, "HISS": 1.2e-17, "r²SCAN": 3e-15}, "its_range_among_the_hybrids_in_decades": 2.3, "in_HSE06": {"coupling_eV_per_u½Å": 0.0023, "coupling_taken_at": "Hf_Ga–O_i(0)", "Sommerfeld_factor_at_300_K": 28.0, "coefficient_at_300_K_cm³_per_s": 1.1e-09, "cross_section_cm²": {"150 K": 2.1e-16, "450 K": 2.2e-16}, "its_activation_energy_near_300_K_eV": 0.01}}, "agreement_between_methods": {"the_level_lies": {"in the gap's upper half": "HSE06, DD-r²SCAN and HISS", "in the gap's lower half": "r²SCAN"}, "the_lower_barrier_on_the_curves_is": {"the electron's": "HSE06, DD-r²SCAN and HISS", "neither, within 0.05 eV or both too high": "r²SCAN"}, "the_electron's_capture_is": {"inverted": "HSE06, DD-r²SCAN and HISS", "not inverted": "r²SCAN"}, "the_hole's_capture_is": {"inverted": "HSE06, DD-r²SCAN, HISS and r²SCAN"}, "range_of_λ_among_the_hybrids_as_percent_of_its_mean": 9}, "atoms_in_HSE06": {"orbital_that_takes_the_carrier": "By Löwdin's projections at x = 0.5 and one k-point, which can make like atoms differ, it has 48% on O1 (mostly p), 31% on O2 (mostly p) and 6% on O9 (mostly p), and 1% on the half of the atoms that is furthest from the defect.", "bonds_and_near_distances_that_change_most_Å_from_0_to_-1": ["O1–O2 2.01 → 2.42", "Hf1–O1 2.178 → 2.032", "Ga1–O1 1.994 → 1.901", "Ga2–O1 1.995 → 1.904", "O2–Ga4 1.977 → 1.906", "Ga3–O2 1.976 → 1.907", "O8–Hf1 2.269 → 2.318"], "columns": "atom | place at x = 0, in Å from the defect's middle | move to x = 1, in Å | moments at x = 0 and 1, in μB | Bader charges likewise", "nearest_atoms": ["Hf1 | -0.47 0.00 0.98 | 0.02 0.00 -0.04 | 0.02 0.00 | 2.75 2.71", "O1 | 0.47 0.00 -0.98 | -0.12 0.00 0.06 | 0.51 0.00 | -0.99 -1.32", "Ga1 | -0.60 -1.49 -1.76 | 0.00 0.05 0.03 | 0.01 0.00 | 2.02 2.01", "Ga2 | -0.60 1.49 -1.76 | 0.00 -0.05 0.03 | 0.01 0.00 | 2.02 2.01", "O2 | 2.47 0.00 -1.21 | 0.28 0.00 -0.05 | 0.36 0.00 | -1.10 -1.32", "O3 | -0.45 -1.82 0.09 | 0.01 -0.05 0.02 | 0.01 0.00 | -1.34 -1.34", "O4 | -0.46 1.82 0.09 | 0.01 0.05 0.02 | 0.01 0.00 | -1.34 -1.34", "O5 | -2.55 0.00 0.85 | 0.00 0.00 -0.04 | 0.00 0.00 | -1.36 -1.36", "O6 | 1.42 0.00 1.84 | 0.01 0.00 0.00 | 0.00 0.00 | -1.37 -1.37", "O7 | -0.70 1.52 2.64 | 0.00 0.02 0.00 | 0.00 0.00 | -1.37 -1.37", "O8 | -0.70 -1.53 2.64 | 0.00 -0.02 0.01 | 0.00 0.00 | -1.37 -1.37", "O9 | -1.72 0.00 -2.04 | -0.06 0.00 -0.11 | 0.04 0.00 | -1.33 -1.35", "Ga3 | 2.59 -1.56 -2.42 | 0.01 0.03 0.03 | 0.00 0.00 | 2.05 2.05", "Ga4 | 2.60 1.56 -2.42 | 0.01 -0.03 0.03 | 0.00 0.00 | 2.05 2.05"]}, "curves_in_HSE06": {"columns": "x | Q in u½Å | the cell's energy in eV above its own minimum, of Hf_Ga–O_i(0) | of Hf_Ga–O_i(-1). Brackets mark a point that the curve leaves out, as one charge's electrons are changing their state there or before it, and a dash one that wasn't obtained.", "points": ["-1.14 | -2.73 | (2.295) | –", "-0.87 | -2.08 | 1.427 | (4.726)", "-0.60 | -1.44 | 0.630 | (3.882)", "-0.32 | -0.77 | 0.167 | 2.718", "0.00 | 0.00 | 0.000 | 1.495", "0.25 | 0.60 | 0.087 | 0.814", "0.50 | 1.19 | 0.326 | 0.351", "0.75 | 1.79 | 0.694 | 0.085", "1.00 | 2.39 | 1.163 | 0.000", "1.32 | 3.14 | (1.637) | 0.133", "1.68 | 4.01 | – | 0.595", "2.05 | 4.88 | – | 1.401", "2.43 | 5.79 | – | 2.610"]}, "host_crystal": {"primitive_cell_Å": ["0.0000 3.0398 0.0000", "-1.3888 0.0000 5.6410", "6.1283 -1.5199 0.0022"], "supercell_matrix": [[-2, -2, -1], [-4, 1, 0], [1, -1, -2]], "nearest_image_Å": 12.6, "means_over_directions_in_r²SCAN": {"optical_permittivity": 3.78, "static_permittivity": 11.0, "mean_longitudinal_optical_phonon_meV": 80}, "masses_of_one_band_and_valley_in_HSE06": {"electron": {"density_of_states": 0.27, "harmonic_mean": 0.27}, "hole": {"density_of_states": 3.7, "harmonic_mean": 3.6}}}, "notes_on_the_results": {"notes_with_values_in_HSE06_unless_they_name_another_method": ["This Hf_Ga–O_i(0) lies 0.06 eV above the lowest that was found at that charge. The level between the two charges' lowest states is at 2.26 eV from the valence band's edge.", "Hf_Ga–O_i(0) is never the lowest charge (a negative U), by at least 0.18 eV: +1 and -1 are equal at 2.44 eV from the valence band's edge.", "When the lowest Hf_Ga–O_i(0) was given an electron, it relaxed to a state 0.16 eV above the lowest Hf_Ga–O_i(-1).", "In r²SCAN the carrier changes its orbital on the defect between the minima. The curves keep to one orbital, so barriers beyond that change are less sure."]}, "run_times": ["HSE06 relaxation and search for lower electronic states in our DFT code, 4 runs (171 atoms): 22 to 36 s each on one H100.", "HSE06 in our DFT code: both charges' relaxations, the points of both curves, and the searches for lower electronic states (171 atoms): 263 s on one H100.", "HSE06 relaxation of the perfect supercell, and band edges in the primitive cell, in our DFT code (170 atoms): 19 s on one H200.", "HSE06 electron–phonon couplings with the band edges in our DFT code (171 atoms): 174 s on one H100.", "DD-r²SCAN in our DFT code: both charges' relaxations, the points of both curves, and the searches for lower electronic states (171 atoms): 274 s on one H100.", "DD-r²SCAN relaxation of the perfect supercell, and band edges in the primitive cell, in our DFT code (170 atoms): 17 s on one H200.", "HISS in our DFT code: both charges' relaxations, the points of both curves, and the searches for lower electronic states (171 atoms): 262 s on one H100.", "HISS relaxation of the perfect supercell, and band edges in the primitive cell, in our DFT code (170 atoms): 51 s on one H200.", "r²SCAN in our DFT code: both charges' relaxations, the points of both curves, and the searches for lower electronic states (171 atoms): 1,037 s on 32 vCPUs (AMD EPYC 9755).", "r²SCAN relaxation of the perfect supercell, and band edges in the primitive cell, in our DFT code (170 atoms): 20 s on 32 vCPUs (AMD EPYC)."]}